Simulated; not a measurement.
{"series": "Al(Me-amd)(C2H5)2* → Al(Me-amd)(C2H5)* + C2H5* (Me-amd is N,N'-dimethylacetamidinate, C4H9N2), on the clean faces of conductors", "what_changes": "the face", "about": "These values are gathered from the members' own records, and the series may have further members that aren't given here. A pair of members is compared in the methods that have both. The methods disagree on it if two put it in opposite orders, each by more than any stated margin, and it's otherwise too close to tell if one is within that margin. Signs are counted likewise. A percentage is null where the mean size is within the margin. Agreement between methods doesn't show that they're right.", "quantities": [{"quantity": "the reaction's energy, in eV", "methods_and_checks": ["Plane-wave PAW DFT. rev-vdW-DF2 made the structures and vibrations, from starts that learned potentials proposed, and r²SCAN+rVV10, optB88-vdW and RPBE are single points on those structures. optB88-vdW is close kin to rev-vdW-DF2, so their agreement shows little, and RPBE has no dispersion, so it binds large fragments too weakly. A star marks what is adsorbed. Each fragment is alone in its cell on a clean face, where a film that grows is crowded and rough. Energies are electronic, with no zero-point energy unless they say so. Against 9 binding energies of H, O and small molecules on Ru, Rh and Ir, derived from measurements, the mean absolute error was 0.33 eV (29% of the mean size) in rev-vdW-DF2, 0.49 (43%) in r²SCAN+rVV10, 0.33 (29%) in optB88-vdW and 0.29 (25%) in RPBE. In rev-vdW-DF2, all of them were too strong. RPBE's error is mostly that of NH₃ and two alkanes, which it binds too weakly or not at all. In rev-vdW-DF2, 7 differences between them of over 0.2 eV (0.61 on average) were 25% off, and 100% had the right sign. So rev-vdW-DF2 missed our pass mark (0.2 eV and 25%, with differences under 50% off and 85% right in sign). Trends between faces are barely tested. No measured case had a halogen, a precursor or a large ligand, or was on Mo or a compound. In all 26 whole reactions that were checked against tabulated enthalpies (of metal halides, carbonyls and RuO₄), all four methods put the way from the gaseous precursor to the film too far uphill, by a mean 1.6 to 1.9 eV a molecule (47% to 57% of the mean size). Their spread doesn't show this error, and how it's shared among the steps is unknown."], "members": [{"member": "Al₃Sc(111)", "rev-vdW-DF2": -0.28, "r²SCAN+rVV10": -0.37, "optB88-vdW": -0.2, "RPBE": -0.44}, {"member": "CoAl(110)", "rev-vdW-DF2": -0.46, "r²SCAN+rVV10": -0.6, "optB88-vdW": -0.35, "RPBE": -0.66}, {"member": "IrAl(110)", "rev-vdW-DF2": -0.47, "r²SCAN+rVV10": -0.58, "optB88-vdW": -0.37, "RPBE": -0.49}, {"member": "NiAl(100)", "note": "Al(Me-amd)(C2H5)2* is 0.41 eV higher in rev-vdW-DF2 in the lowest pose found with no bond past the usual limit.", "rev-vdW-DF2": -0.61, "r²SCAN+rVV10": -0.52, "optB88-vdW": -0.64, "RPBE": -0.86}, {"member": "NiAl(110)", "rev-vdW-DF2": 0.01, "r²SCAN+rVV10": 0.04, "optB88-vdW": 0.01, "RPBE": -0.26}, {"member": "Ni₂Al₃(10-11)", "rev-vdW-DF2": -0.83, "r²SCAN+rVV10": -0.83, "optB88-vdW": -0.81, "RPBE": -0.95}, {"member": "RhAl(110)", "rev-vdW-DF2": -0.31, "r²SCAN+rVV10": -0.23, "optB88-vdW": -0.31, "RPBE": -0.7}, {"member": "RuAl(100)", "rev-vdW-DF2": 0.03, "r²SCAN+rVV10": 0.49, "optB88-vdW": -0.15, "RPBE": -0.3}, {"member": "RuAl(110)", "rev-vdW-DF2": -0.37, "r²SCAN+rVV10": -0.38, "optB88-vdW": -0.27, "RPBE": -0.6}, {"member": "η₂-CuAl(001)", "rev-vdW-DF2": -0.98, "r²SCAN+rVV10": -0.99, "optB88-vdW": -0.97, "RPBE": -1.05}, {"member": "θ-CuAl₂(001)", "rev-vdW-DF2": -0.22, "r²SCAN+rVV10": -0.05, "optB88-vdW": -0.23, "RPBE": -0.45}, {"member": "θ-CuAl₂(101)", "rev-vdW-DF2": -0.23, "r²SCAN+rVV10": -0.44, "optB88-vdW": -0.16, "RPBE": -0.35}], "agreement": {"margin": 0.05, "all methods but RPBE": {"on_each_member's_sign": {"agree": 9, "disagree": 1, "too_close_to_tell": 2}, "on_each_pair's_order": {"agree": 50, "disagree": 7, "too_close_to_tell": 9}}, "all methods": {"on_each_member's_sign": {"agree": 9, "disagree": 1, "too_close_to_tell": 2}, "on_each_pair's_order": {"agree": 46, "disagree": 11, "too_close_to_tell": 9}}, "r²SCAN+rVV10 against rev-vdW-DF2": {"on_each_member's_sign": {"agree": 9, "disagree": 0, "too_close_to_tell": 3}, "on_each_pair's_order": {"agree": 56, "disagree": 4, "too_close_to_tell": 6}, "mean_difference": 0.0217, "mean_absolute_difference_as_percent_of_the_mean_size": 29.2, "mean_absolute_difference_in_changes_between_members_as_percent_of_their_mean_size": 54.1}, "optB88-vdW against rev-vdW-DF2": {"on_each_member's_sign": {"agree": 10, "disagree": 0, "too_close_to_tell": 2}, "on_each_pair's_order": {"agree": 55, "disagree": 0, "too_close_to_tell": 11}, "mean_difference": 0.0225, "mean_absolute_difference_as_percent_of_the_mean_size": 14.8, "mean_absolute_difference_in_changes_between_members_as_percent_of_their_mean_size": 24.8}, "RPBE against rev-vdW-DF2": {"on_each_member's_sign": {"agree": 10, "disagree": 0, "too_close_to_tell": 2}, "on_each_pair's_order": {"agree": 53, "disagree": 3, "too_close_to_tell": 10}, "mean_difference": -0.199, "mean_absolute_difference_as_percent_of_the_mean_size": 49.8, "mean_absolute_difference_in_changes_between_members_as_percent_of_their_mean_size": 36.0}}}, {"quantity": "the barrier, as the rise from the reactants to the highest of them, the top and the products, in eV", "methods_and_checks": ["Plane-wave PAW DFT. rev-vdW-DF2 made the structures and vibrations, from starts that learned potentials proposed, and r²SCAN+rVV10, optB88-vdW and RPBE are single points on those structures. optB88-vdW is close kin to rev-vdW-DF2, so their agreement shows little, and RPBE has no dispersion, so it binds large fragments too weakly. A star marks what is adsorbed. Each fragment is alone in its cell on a clean face, where a film that grows is crowded and rough. Energies are electronic, with no zero-point energy unless they say so. Against 15 barriers of small molecules on Ru, Rh, Ir and NiAl, derived from measurements (three are those of functionals that match molecular beams, one of them RPBE), the mean absolute error was 0.41 eV (46% of the mean size) in rev-vdW-DF2, 0.50 (55%) in r²SCAN+rVV10, 0.35 (39%) in optB88-vdW and 0.16 (18%) in RPBE. On average rev-vdW-DF2 put the 7 from the gas 0.56 eV (77%) too low, the 5 splittings on the surface 0.29 eV (31%) too low and the 3 recombinations 0.28 eV (22%) too high. In rev-vdW-DF2, 29 differences between them of over 0.2 eV (0.87 on average) were 58% off, and 86% had the right sign. So rev-vdW-DF2 missed our pass mark (0.2 eV and 25%, with differences under 50% off and 85% right in sign). RPBE met it. Trends between faces are barely tested. No measured case had a halogen, a precursor or a large ligand, or was on Mo or a silicide. In all 26 whole reactions that were checked against tabulated enthalpies (of metal halides, carbonyls and RuO₄), all four methods put the way from the gaseous precursor to the film too far uphill, by a mean 1.6 to 1.9 eV a molecule (47% to 57% of the mean size). Their spread doesn't show this error, and how it's shared among the steps is unknown."], "members": [{"member": "Al₃Sc(111)", "rev-vdW-DF2": 0.55, "r²SCAN+rVV10": 0.55, "optB88-vdW": 0.59, "RPBE": 0.58}, {"member": "CoAl(110)", "rev-vdW-DF2": 0.23, "r²SCAN+rVV10": 0.14, "optB88-vdW": 0.37, "RPBE": 0.55}, {"member": "IrAl(110)", "rev-vdW-DF2": 0.01, "r²SCAN+rVV10": 0.05, "optB88-vdW": 0.0, "RPBE": 0.0}, {"member": "NiAl(100)", "note": "The Al–C distance is already 2.70 Å in the minimum before this saddle, as such a bond is stretched in the reactant too. Al(Me-amd)(C2H5)2* is 0.41 eV higher in rev-vdW-DF2 in the lowest pose found with no bond past the usual limit.", "rev-vdW-DF2": 0.51, "r²SCAN+rVV10": 0.56, "optB88-vdW": 0.53, "RPBE": 0.45}, {"member": "NiAl(110)", "rev-vdW-DF2": 0.23, "r²SCAN+rVV10": 0.21, "optB88-vdW": 0.26, "RPBE": 0.29}, {"member": "Ni₂Al₃(10-11)", "note": "The Al–C distance is already 2.56 Å in the minimum before this saddle, which is past what counts as a bond. Further bonds part past its top.", "rev-vdW-DF2": 0.69, "r²SCAN+rVV10": 0.75, "optB88-vdW": 0.78, "RPBE": 0.67}, {"member": "RhAl(110)", "rev-vdW-DF2": 0.16, "r²SCAN+rVV10": 0.22, "optB88-vdW": 0.16, "RPBE": 0.0}, {"member": "RuAl(100)", "rev-vdW-DF2": 0.71, "r²SCAN+rVV10": 1.05, "optB88-vdW": 0.58, "RPBE": 0.74}, {"member": "RuAl(110)", "rev-vdW-DF2": 0.37, "r²SCAN+rVV10": 0.46, "optB88-vdW": 0.42, "RPBE": 0.41}, {"member": "η₂-CuAl(001)", "note": "In DFT a rough band between a minimum of the reactants and one of the products showed no saddle above both, so the top is the highest minimum on it.", "rev-vdW-DF2": 0.29, "r²SCAN+rVV10": 0.17, "optB88-vdW": 0.4, "RPBE": 0.22}, {"member": "θ-CuAl₂(001)", "note": "On a rigid slab the saddle has no imaginary mode, so its lowest one is left out of the rates.", "rev-vdW-DF2": 0.54, "r²SCAN+rVV10": 0.5, "optB88-vdW": 0.61, "RPBE": 0.71}, {"member": "θ-CuAl₂(101)", "rev-vdW-DF2": 0.3, "r²SCAN+rVV10": 0.19, "optB88-vdW": 0.33, "RPBE": 0.29}], "agreement": {"margin": 0.05, "all methods but RPBE": {"on_each_member's_sign": {"agree": 11, "disagree": 0, "too_close_to_tell": 1}, "on_each_pair's_order": {"agree": 46, "disagree": 4, "too_close_to_tell": 16}}, "all methods": {"on_each_member's_sign": {"agree": 10, "disagree": 0, "too_close_to_tell": 2}, "on_each_pair's_order": {"agree": 41, "disagree": 10, "too_close_to_tell": 15}}, "r²SCAN+rVV10 against rev-vdW-DF2": {"on_each_member's_sign": {"agree": 11, "disagree": 0, "too_close_to_tell": 1}, "on_each_pair's_order": {"agree": 51, "disagree": 1, "too_close_to_tell": 14}, "mean_difference": 0.0217, "mean_absolute_difference_as_percent_of_the_mean_size": 22.2, "mean_absolute_difference_in_changes_between_members_as_percent_of_their_mean_size": 51.0}, "optB88-vdW against rev-vdW-DF2": {"on_each_member's_sign": {"agree": 11, "disagree": 0, "too_close_to_tell": 1}, "on_each_pair's_order": {"agree": 53, "disagree": 0, "too_close_to_tell": 13}, "mean_difference": 0.0367, "mean_absolute_difference_as_percent_of_the_mean_size": 15.7, "mean_absolute_difference_in_changes_between_members_as_percent_of_their_mean_size": 29.4}, "RPBE against rev-vdW-DF2": {"on_each_member's_sign": {"agree": 10, "disagree": 0, "too_close_to_tell": 2}, "on_each_pair's_order": {"agree": 49, "disagree": 5, "too_close_to_tell": 12}, "mean_difference": 0.0267, "mean_absolute_difference_as_percent_of_the_mean_size": 21.4, "mean_absolute_difference_in_changes_between_members_as_percent_of_their_mean_size": 51.4}}}]}